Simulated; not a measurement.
{"formula": "NaLiO2", "space_group": "P6_3/mmc", "property": "effective masses", "method": {"name": "r²SCAN without spin–orbit coupling or phonons, as the bare bands' conductivity masses, averaged over each edge's carriers at 300 K", "program": "The DFT code and BoltzTraP2 26.3.1", "known_error": "We have no test on bands as narrow as its holes', whose masses depend strongly on the functional, and whose real carriers often hop as small polarons, while in our tests the electrons' masses of 12 semiconductors were 8% off HSE06's."}, "notes": ["A carrier's mass is the harmonic mean over directions.", "The distance to the next band is the least at one k-point, among the states within 0.1 eV of the edge.", "The remaining notes are on the crystal's structure and ground state.", "The gap in r²SCAN is typically 20 to 30% too narrow, by our tests."], "structure": {"cell": {"a": 3.274, "c": 8.652}, "sites": [["Na", "2a", 0, 0, 0], ["Li", "2c", "1/3", "2/3", 0.25], ["O", "4f", "1/3", "2/3", 0.6626]], "relaxed_in": "r²SCAN", "starting_structure": "a calculated one, made by putting other elements into a structure from the Materials Project or the Crystallography Open Database and relaxing it with the learned potential PET-OMat"}, "values": {"electron_mass_mₑ": 0.62, "electron_masses_by_direction_mₑ": {"in the ab plane": 0.91, "along c": 0.37}, "electron_density_of_states_mass_mₑ": 0.66, "effective_density_of_conduction_states_at_300_K_per_cm3": 1.3e+19, "conduction_bottom_at": "Γ", "distance_to_the_next_conduction_band_eV": 2.54, "hole_mass_mₑ": 3.9, "hole_masses_by_direction_mₑ": {"in the ab plane": 3.5, "along c": 5.0}, "hole_density_of_states_mass_mₑ": 5.9, "effective_density_of_valence_states_at_300_K_per_cm3": 3.6e+20, "valence_top_at": "Γ", "distance_to_the_next_valence_band_eV": 0.0}, "ground_state": {"method": "r²SCAN", "program": "dft", "energy_above_hull_meV_per_atom": 0, "magnetic_order": "none"}, "notes_on_the_results": {"notes": ["Two bands meet at the valence top, to within 5 meV."]}, "run_times": {"this_property": ["r²SCAN single point with band energies, 5 runs (8 atoms, 147 k-points): from 7 s (bands at 63 k-points) to 15 s (bands at 320 k-points) on 4 vCPUs (Intel Xeon), summing to 48 s.", "BoltzTraP2, band interpolation and Boltzmann transport (8 atoms, 5 bands, 218 irreducible k-points): 8 s on 4 vCPUs (AMD EPYC).", "Together these used 3.7 vCPU-minutes."]}}